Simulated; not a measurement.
{"defect": "a vacancy of O", "passivant": "F", "place": "0.8 Å into the amorphous Al₂O₃ from interface 1, the Ga face, (0001), of Al₀.₂₅Ga₀.₇₅N under Al₂O₃", "stack": "Al₂O₃ on Al₀.₂₅Ga₀.₇₅N(0001)", "series": ["the passivants of one O vacancy (at O161, a vacancy of O) in a stack of Al₂O₃ on Al₀.₂₅Ga₀.₇₅N(0001), by the passivant", "F at the O vacancy of amorphous Al₂O₃ in a stack of Al₂O₃ on Al₀.₂₅Ga₀.₇₅N(0001), by its depth at interface 1, the Ga face, (0001), of Al₀.₂₅Ga₀.₇₅N under Al₂O₃"], "model": "The clean cell has 285 atoms and is 11.5 × 11.5 Å in the plane. It repeats 13 Å of Al₀.₂₅Ga₀.₇₅N and 11 Å of amorphous Al₂O₃, with no vacuum. The cell is a periodic stack of 13 Å of Al₀.₂₅Ga₀.₇₅N(0001), at GaN's r²SCAN lattice in the plane, and 11 Å of amorphous Al₂O₃, of about 3.2 g/cm³. The alloy's Al atoms lie at random, while its band edges are those of an ordered crystal. The channel's two faces have 12 N–Al, 10 Ga–O, 4 Al–O, 3 N–H and 1 Ga–H bonds. The film has just enough oxygen to close every shell. The learned potentials NEP89 and PET-MAD melted the film and cooled it over about 110 ps, with restraints that kept the faces' chosen bonds, the layers and a small dipole, and hindered its crystallising. It was chosen from several such quenches for a clean gap and a weak field in the channel, in r²SCAN, as Al₂O₃ on GaN(0001), whose elements were then changed. r²SCAN made and undid 24 defects in it, to let it settle, and relaxed its atoms and its period. A real interface has many local structures, and this is only one model. The disorder of so small a cell leaves a built-in field of about 0.6 V/nm in the film, in HSE06, which shifts its levels with depth. The Al₂O₃ has partly ordered, following the crystal, with its O in five planes, so it is no true glass, though its band edges are taken as the glass's.", "method": "Plane-wave PAW DFT in our DFT code, with waves that fade out about a cutoff of 510 eV and end at 561, the one k-point (¼, ¼, ¼) and 0.01 eV of Gaussian smearing. The meta-GGA r²SCAN and the screened hybrid HSE06 each relaxed all the atoms, at a fixed lattice. The learned potential PET-MAD, which knows no charge, relaxed 50 starts of the bare defect and 48 with the passivant, and proposed their forms. Rough neutral single points, and then the relaxed states' orbitals, suggested which charges could be stable with the Fermi level between about -0.3 and 5.1 eV on HSE06's scale below. No charge past ±4 was tried, nor past ±2 in a cell that differs from the clean one only by an O atom or an added H. r²SCAN relaxed the likeliest forms, and any that were built by rule, with the charge +2, +1 or 0 when bare and +1 or 0 with the passivant. In each charge that the bare defect or the passivated one held, it also relaxed any new form among the lowest two that another learned potential found from those forms and 32 or more distortions. For the bare and the passivated defect that search had two rounds, whose starts and forms are counted together, repeats included. The second had more and other distortions, and handed up to twice as many forms to r²SCAN. HSE06 relaxed the lowest of them, and further starts. Each charge's lowest state was then solved again with a free spin and a search for lower electronic states. A charge counts only if it stays at the defect, and its periodic images are removed by this study's own solution of Komsa and Pasquarello's model for layered dielectrics. The single points are only of the charges that HSE06 holds. So small a cell can't show a shallow level. A layer's band edges are calculated apart, in the same functional on a k-mesh, and lined up by the potential at its inner atoms. They are the bulk material's, and lack a thin layer's confinement, though a monolayer's are those of the lone sheet. A crystal's have r²SCAN's shift from spin–orbit coupling, which nothing else has, and a glass's lie in the tails of its bands. No energy has vibrations or temperature.", "known_errors": "Against 10 measured activation energies of H₂'s reaction with dangling bonds and of the H's loss, with zero-point terms, HSE06 was 0.35 eV off on average (16% of their size). That missed our marks, but beat predicting no change between like cases. The others' mean misses were: HISS 0.36 eV (17%), r²SCAN 0.39 eV (18%). At the Si and Ge of a channel, its barriers counted from H₂ in the gas were on average 0.33 eV too low (21%), and its energies to free an H atom 0.48 eV too high (18%). Some of the measured barriers count from H₂ dissolved in the oxide, which could move that first error by 0.1 eV (6%) either way. Those are all in Si, SiGe, SiC or SiO₂, and no other material's, passivant's or step's energy was checked. r²SCAN's anharmonic X–H stretches were on average 2.6% from 12 measured ones, some of them on free surfaces. That failed our check, as it did no better between like cases than predicting no change. Against 10 measured levels of dangling bonds at Si and SiC under SiO₂, HSE06 was 0.58 eV off on average (28% of the gap). That failed our check, as it did no better between like cases than predicting no change. On Si its +1/0 levels were on average 0.31 eV too low (28%), and its 0/−1 levels 0.13 eV too high (12%). On SiC those of a C adatom over a second-layer C, which may not be the measured centre, were 2.01 eV too high (62%). On the hollow site, which was tried afterwards, its +1/0 level was 0.43 eV too low (13%), and its 0/−1 level 0.92 eV too high (28%). Against 46 measured levels of main-group defects in bulk crystals, placed in the middle of such stacks' channels, HSE06 gave a value for 43, and was 0.13 eV off on average (7% of the gap). That missed our marks, but beat predicting no change between like cases. Against 24 measured levels of transition metals placed likewise, HSE06 was 0.18 eV off on average (13% of the gap). That passed our check. Against 9 measured levels in insulators, which are less surely assigned, HSE06 gave a value for 7, and was 0.54 eV off on average (8% of the insulator's calculated gap), mostly too low. That missed our marks, but beat predicting no change between like cases. Against 36 measured valence offsets at insulators, HSE06 was 0.73 eV off on average (36% of their size), mostly too low. That missed our marks, but beat predicting no change between like cases. HSE06's isotropic hyperfine couplings were a median of 22% from 9 measured ones. That missed our marks, but beat predicting no change between like cases. This stack's HSE06 barrier for holes from Al₀.₂₅Ga₀.₇₅N into amorphous Al₂O₃, at its (0001) face, is 0.77 eV (77%) under the median of 2 laboratories' measurements. This stack's HSE06 barrier for electrons from Al₀.₂₅Ga₀.₇₅N into amorphous Al₂O₃, at its (0001) face, is 0.64 eV (30%) under one laboratory's measurement. A 4×4 k-mesh moved r²SCAN's formation energies of seven defects by up to 0.03 eV (about 1%) in a stack on Si that is 12 Å wide, and a Si vacancy's by 0.18 eV (about 5%) in one of 11 Å. The search for forms had one round unless the method says two, and it can miss a lower one, above all in a glass. After one round, a harder search put some charge over 0.1 eV lower in r²SCAN in 18 of 70 random defects, by 0.55 eV on average (19% of those formation energies) and up to 1.3. After two, a third round did so in 8 of 50 others, by 0.47 eV on average (23% of those formation energies) and up to 1.0. A state with fewer than two unpaired electrons had our DFT code's light search for lower electronic states, and its standard one lowered none of 180 such states. In 139 defects, VASP's r²SCAN levels on the same structures differed by 0.02 eV on average (0.8% of the first layer's HSE06 gap). In 73 cases drawn at random, a wider search from another seed found a passivated form over 0.1 eV lower in r²SCAN for 21, by up to 3.44 eV (74% of its binding energy). In 69 cases, VASP's r²SCAN binding energy on the same structures differed by 0.03 eV on average (0.5%).", "notes": ["The lone interstitial: In HSE06's charge −1 it brings the new bonds Al173–O243, Al192–O263, Al248–F286 and Al252–F286.", "Bare: In r²SCAN charge +2 lies 0.18 eV lower, by its relaxation alone, once the defect has moved to a site nearby, which isn't counted here.", "Bare: No vacancy was annealed. An ionic glass can close up around an ionised one, so charge +2 may reach lower forms, which would raise its levels. In two bulk cells of amorphous IGZO, anneals gained 0.5 to 0.9 eV, though much of that may have been the glass's own ageing.", "Bare: The defect may have further levels in its own layer's wider gap, since a charge whose orbital lies in the bands of Al₀.₂₅Ga₀.₇₅N can't be kept on it here.", "With the passivant: Other charges were tried only in r²SCAN, which gave none that HSE06 took up. This cell can't show a shallow level.", "With the passivant: The defect may have further levels in its own layer's wider gap, since a charge whose orbital lies in the bands of Al₀.₂₅Ga₀.₇₅N can't be kept on it here."], "conventions": "Edges, levels and orbitals count from each functional's own valence edge of Al₀.₂₅Ga₀.₇₅N, where that layer comes nearest to the bare defect, though a lone interstitial inside that layer counts from the edge at its own place. A built-in field makes that edge vary with depth, which moves any energy that changes the charge. A binding energy is what it takes to remove the passivant, and a reaction energy is negative where passivation gives energy off. An energy at an edge or at mid-gap has the Fermi level there in Al₀.₂₅Ga₀.₇₅N, and each defect in its lowest held charge. Atoms keep their numbers in the clean stack, added ones follow those, and z runs across the layers. Each near atom is at its periodic image nearest the defect, so a bond may cross the cell's edge. An IAO charge is an atom's charge in our DFT code's intrinsic atomic orbitals.", "band_edges_eV": {"HSE06": {"Al₀.₂₅Ga₀.₇₅N": {"valence": 0.0, "conduction": 3.71}, "amorphous Al₂O₃": {"valence": -0.29, "conduction": 5.15}}, "HISS": {"Al₀.₂₅Ga₀.₇₅N": {"valence": 0.0, "conduction": 4.6}, "amorphous Al₂O₃": {"valence": -0.5, "conduction": 6.0}}, "TASK": {"Al₀.₂₅Ga₀.₇₅N": {"valence": 0.0, "conduction": 3.67}, "amorphous Al₂O₃": {"valence": -0.14, "conduction": 5.98}}, "r²SCAN": {"Al₀.₂₅Ga₀.₇₅N": {"valence": 0.0, "conduction": 2.89}, "amorphous Al₂O₃": {"valence": -0.03, "conduction": 4.34}}, "G₀W₀ from HSE06, in the bulk crystal, on HSE06's scale, with no like correction to the defect's levels": {"known_error": "G₀W₀'s edges aren't shown to be better than the hybrids'. It has no vertex terms or vibrations, its gap of Si is 1.41 eV, or 26% over the 1.12 measured at room temperature, and a start from r²SCAN made seven crystals' gaps 6 to 15% narrower.", "Al₀.₂₅Ga₀.₇₅N": {"valence": -0.83, "conduction": 3.65}}}, "binding_energy_eV": {"against a free F atom": {"with both in charge +1": {"HSE06": 6.41, "HISS": 6.67, "r²SCAN": 6.67}, "at the valence edge": {"HSE06": 3.99, "HISS": 3.76, "r²SCAN": 4.91}, "at mid-gap": {"HSE06": 5.85, "HISS": 6.05, "r²SCAN": 6.36}, "at the conduction edge": {"HSE06": 5.01, "HISS": 4.92, "r²SCAN": 5.52}}, "against interstitial F, as found at one place 5.2 Å into the amorphous Al₂O₃": {"at the valence edge, where HSE06 gives that the charge −1": {"HSE06": 2.24, "r²SCAN": 2.31}, "at mid-gap, where HSE06 gives that the charge −1": {"HSE06": 2.24, "r²SCAN": 2.31}, "at the conduction edge, where HSE06 gives that the charge −1": {"HSE06": -0.45, "r²SCAN": 0.02}}}, "reaction_energy_at_mid-gap_eV": {"exchanging atoms with F₂ molecules": {"HSE06": -5.07, "HISS": -5.41, "r²SCAN": -5.5}, "from HF, giving off 1/2 H₂": {"HSE06": -2.17, "HISS": -2.37, "r²SCAN": -2.69}}, "effect on the gap of Al₀.₂₅Ga₀.₇₅N": {"bare, it has a deep level in the gap; with the passivant, it has the charge +1 across the gap, as a fixed charge or an ionised donor": ["HSE06", "HISS", "r²SCAN"]}, "lowest_held_charges_as_the_Fermi_level_rises_through_that_gap": {"bare": {"HSE06": ["+2", "0"], "HISS": ["+2", "0"], "TASK": ["+2", "0"], "r²SCAN": ["+2", "0"]}, "passivated": {"HSE06": ["+1"], "HISS": ["+1"], "r²SCAN": ["+1"]}}, "charge_transition_levels_eV": {"bare": {"+2/+1, which are never the lowest together in HSE06": {"HSE06": 2.42, "HISS": 2.91, "TASK": 1.93, "r²SCAN": 1.76}, "+2/0": {"HSE06": 2.37, "HISS": 2.88, "TASK": 1.86, "r²SCAN": 1.75}, "+1/0, which are never the lowest together in HSE06": {"HSE06": 2.32, "HISS": 2.85, "TASK": 1.8, "r²SCAN": 1.74}}, "passivated": "No deep level was found."}, "agreement_of_the_functionals": {"spread_of_the_binding_energy_at_mid-gap": "0.51 eV, or 9% of HSE06's binding energy", "all_give_the_reaction_with_the_elements_one_sign": true, "all_give_one_effect_on_the_gap": true}, "bare_at_mid-gap_in_HSE06": [{"charge": "+2", "net_spin_moment_mu_B": 0, "atoms": [{"atom": "Al211", "bonds_angstrom": {"O165": 1.707, "O164": 1.753, "O267": 1.778, "O232": 1.833}, "bond_angles_degrees": [94.3, 101.4, 103.7, 105.8, 113.2, 132.5], "iao_charge": 1.31, "iao_charge_in_the_clean_stack": 1.29}, {"atom": "Ga146", "bonds_angstrom": {"N128": 1.87, "N131": 1.874, "N132": 1.898}, "bond_angles_degrees": [116.3, 119.2, 120.3], "iao_charge": 0.93, "iao_charge_in_the_clean_stack": 0.94}, {"atom": "Al200", "bonds_angstrom": {"O278": 1.769, "O157": 1.824, "O162": 1.827, "O177": 1.872, "O232": 1.991}, "iao_charge": 1.33, "iao_charge_in_the_clean_stack": 1.29}], "distances_across_the_defect_angstrom": {"Al211–Al200": 3.42, "Al211–Ga146": 3.78, "Ga146–Al200": 3.86}, "largest_move_of_a_host_atom_angstrom": {"within 5 Å": 0.38, "beyond": 0.27}, "localised_orbitals": [{"eV": 3.51, "spin": "both", "filling": 0.0, "share_on_the_near_atoms": 0.59, "largest_shares": {"Ga146": 0.19, "N132": 0.08, "Al211": 0.05, "O164": 0.04}}], "included_correction_for_periodic_images_eV": 0.42}], "passivated_in_HSE06": [{"charge": "+1", "net_spin_moment_mu_B": 0, "atoms": [{"atom": "F286", "bonds_angstrom": {"Al211": 1.9, "Ga146": 1.984, "Al200": 2.1}, "bond_angles_degrees": [103.2, 124.5, 125.9], "iao_charge": -0.44}], "new_bonds_angstrom": {"Ga146–F286": 1.98, "Al200–F286": 2.1, "Al211–F286": 1.9}, "largest_move_of_a_host_atom_angstrom": {"within 5 Å": 0.18, "beyond": 0.07}, "included_correction_for_periodic_images_eV": 0.11, "near_atoms_angstrom": {"F286": [0.0, 0.0, 0.0], "Al211": [1.61, 0.37, 0.93], "Ga146": [-0.16, -0.45, -1.93], "Al200": [-1.44, 1.07, 1.09], "O232": [0.32, 1.25, 1.99], "O164": [2.31, -1.18, 0.31], "N132": [0.27, 1.39, -2.29], "O177": [-1.52, -0.48, 2.16], "O157": [-2.7, 0.19, 0.06], "O162": [-1.35, 2.61, 0.06], "O165": [2.42, 1.67, 0.12], "N131": [1.16, -1.77, -2.29], "Al214": [-2.65, -1.27, 1.09], "O156": [-1.9, -2.53, 0.04], "N128": [-1.91, -1.02, -2.38], "Ga150": [2.1, 1.81, -1.71], "O246": [0.85, -1.45, 2.81]}}], "charges_tried_and_not_held_with_the_passivant": {"r²SCAN": {"0": "an electron lay in the stack's own empty states, wholly or in part"}}, "run_times": ["r²SCAN relaxation in our DFT code, 36 runs (284 to 286 atoms): 55 to 692 s each on 16 vCPUs (AMD EPYC, Intel Xeon, Intel Xeon 6975P-C).", "search of the defect's forms with the learned potential PET-MAD, 6 runs (284 to 286 atoms): 166 to 492 s each on 16 vCPUs (AMD EPYC, Intel Xeon).", "r²SCAN single point with a search for lower states in our DFT code, 6 runs (284 to 286 atoms): 111 to 590 s each on 16 vCPUs (AMD EPYC, Intel Xeon).", "r²SCAN rough single points on the proposed forms in our DFT code, 13 runs (284 to 286 atoms): 82 to 369 s each on 16 vCPUs (AMD EPYC, Intel Xeon).", "relaxations with a learned potential, and not DFT, 10 runs (284 to 286 atoms): 7 to 20 s each on one shared H100.", "HSE06 relaxation in our DFT code, 2 runs (285 atoms): 322 to 370 s each on 16 vCPUs (AMD EPYC).", "HSE06 single point with a search for lower states in our DFT code, 4 runs (284 to 285 atoms): 33 to 48 s each on one H200.", "HSE06 relaxation in our DFT code, 4 runs (284 to 286 atoms): 13 to 21 s each on one H200.", "HISS single point with a search for lower states in our DFT code, 4 runs (284 to 285 atoms): 49 to 76 s each on one H200.", "TASK single point with a search for lower states in our DFT code, 4 runs (284 to 285 atoms): 140 to 397 s each on 16 vCPUs (AMD EPYC, Intel Xeon).", "HSE06 single point with a search for lower states in our DFT code (285 atoms): 737 s on 32 vCPUs (Intel Xeon).", "HISS single point with a search for lower states in our DFT code (285 atoms): 51 s on one H100.", "HSE06 single point with a search for lower states in our DFT code (286 atoms): 37 s on one H100."]}